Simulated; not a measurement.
{"formula": "USi2", "space_group": "I4_1/amd", "property": "altermagnetism and spin splitting", "method": {"name": "r²SCAN", "program": "dft", "known_error": "Its classing of a given order agreed with a second analysis for all 137 antiferromagnets in our tests, so it is as sure as the calculated order and structure."}, "notes": ["In the calculated order, spins are opposed in half of the U–U pairs at 3.95 Å and in 1/4 at 4.10 Å. The real crystal's pattern can be another.", "The values leave out spin–orbit coupling.", "The remaining notes are on the crystal's structure and ground state.", "A real form can lie above another if it is made at high pressure or temperature. DFT can also misrank two forms, as r²SCAN puts rutile above anatase, and hcp Co above bcc.", "A partly filled 5f shell has several states in r²SCAN, and a calculation can end in one that is up to 0.1 eV per atom above the lowest, with another gap and another ranking of the magnetic orders. In our tests, r²SCAN's volumes for metals with moments on uranium ran from 4% too small to 7% too large.", "The moments on uranium are the spins alone, without the orbital moment, which opposes the spin and is usually as large or larger. The real moments on uranium, and their order, may be quite different, and in many such metals they vanish.", "DFT can miss strong correlation in the 5f bands of uranium, so the real states at the Fermi level may be quite different.", "r²SCAN can give a metal moments that are too large, or that the real one lacks, and can choose the wrong order."], "caution": "The crystal's structure or ground state is in some doubt; see the notes after the results.", "values": {"is_altermagnet": false, "largest_spin_moment_within_a_sphere_μB": 2.15}, "structure": {"origin_choice": 2, "cell": {"a": 3.949, "c": 14.396}, "sites": [["U", "4a", 0, 0.75, 0.125], ["Si", "8e", 0, 0.25, 0.2929]], "relaxed_in": "r²SCAN", "starting_structure": "a calculated one from the Materials Project"}, "ground_state": {"method": "r²SCAN", "program": "dft", "energy_above_hull_meV_per_atom": 11, "magnetic_order": "antiferromagnetic", "kind_of_order_is_decided_in_this_method": false}, "notes_on_the_results": {"notes": ["It isn't an altermagnet, since a translation takes one spin's atoms to the other's, which makes the two spins' bands the same at every k-point. None of the orders that were searched is one.", "The remaining notes are on the crystal's structure and ground state.", "The crystal lies 11 meV per atom above another structure of this formula, a measured one (COD 1539905) in space group P6/mmm.", "The magnetic order is undecided, since the lowest states are too close to rank with confidence.", "In its magnetic order, a distortion strains the crystal by up to 1.1% and shifts atoms by up to 0.02 Å, which is averaged out in the structure that is given."]}}